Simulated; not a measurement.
{"formula": "MgCoCrS4", "space_group": "Imma", "property": "infrared spectrum", "method": {"name": "r²SCAN, from the harmonic vibrations at Γ and the Born charges, with those charges from Berry phases, and with the electronic permittivity in HSE06", "program": "dft", "known_error": "In our tests of r²SCAN on 200 measured infrared and Raman lines of 41 crystals, half of the frequencies were within 1.6% and nine in ten within 7%, soft ones worst, but no intensity was compared with a measurement; none of those tests was on a magnet."}, "notes": ["In our tests HSE06's electronic permittivity was 5% below the measured one in MnO, and 7 to 25% below PBEsol+U's in four oxides.", "By symmetry, the optical modes are 5Ag + 2B1g + 4B2g + 4B3g, seen in Raman spectra alone; 8B1u + 6B2u + 6B3u, seen in infrared spectra alone; and 4Au, seen in neither.", "Only a few kinds of bond are examined in naming a mode's motion, so it may also stretch others.", "The lines are at their harmonic, transverse frequencies. Stability away from Γ wasn't calculated. Intensities are areas, averaged over directions and for a mole of the formula as it's written. A relative one has the largest as 100, and is null where symmetry forbids the line. Brackets give the direction of the field that is absorbed. Only the main shares of the kinetic energy are given.", "The remaining notes are on the crystal's structure and ground state.", "r²SCAN can choose the wrong magnetic order, or give one to a crystal that really has none."], "caution": "The crystal's structure or ground state is in some doubt; see the notes after the results.", "values": {"infrared_active_lines": 20, "strongest_line_cm-1": 331, "its_intensity_km_per_mol": 371, "total_intensity_km_per_mol": 1663, "highest_polar_longitudinal_frequency_cm-1": 418, "lines": [{"frequency_cm-1": 136, "symmetry": "B2u (∥ b)", "relative_intensity": 0, "raman_active": false, "kinetic_energy": "S 45%, Cr 40%"}, {"frequency_cm-1": 139, "symmetry": "Au", "relative_intensity": null, "raman_active": false, "kinetic_energy": "S 47%, Cr 34%, Co 19%"}, {"frequency_cm-1": 141, "symmetry": "B3u (∥ a)", "relative_intensity": 0, "raman_active": false, "kinetic_energy": "S 50%, Co 38%"}, {"frequency_cm-1": 155, "symmetry": "B2u (∥ b)", "relative_intensity": 2, "raman_active": false, "kinetic_energy": "Cr 39%, S 34%, Mg 26%"}, {"frequency_cm-1": 159, "symmetry": "B3u (∥ a)", "relative_intensity": 11, "raman_active": false, "kinetic_energy": "S 39%, Co 28%, Mg 24%"}, {"frequency_cm-1": 171, "symmetry": "B1u (∥ c)", "relative_intensity": 5, "raman_active": false, "kinetic_energy": "S 36%, Mg 31%, Cr 19%"}, {"frequency_cm-1": 178, "symmetry": "B3g", "relative_intensity": null, "raman_active": true, "kinetic_energy": "Mg 54%, S 46%"}, {"frequency_cm-1": 187, "symmetry": "Ag", "relative_intensity": null, "raman_active": true, "kinetic_energy": "Mg 53%, S 47%"}, {"frequency_cm-1": 189, "symmetry": "B2g", "relative_intensity": null, "raman_active": true, "kinetic_energy": "S 51%, Mg 49%"}, {"frequency_cm-1": 219, "symmetry": "Au", "relative_intensity": null, "raman_active": false, "kinetic_energy": "Co 36%, Cr 33%, S 32%"}, {"frequency_cm-1": 224, "symmetry": "B1u (∥ c)", "relative_intensity": 4, "raman_active": false, "kinetic_energy": "Cr 47%, Co 26%, S 26%"}, {"frequency_cm-1": 235, "symmetry": "B1g", "relative_intensity": null, "raman_active": true, "kinetic_energy": "S 100%", "motion": "stretches Co–S"}, {"frequency_cm-1": 241, "symmetry": "B2g", "relative_intensity": null, "raman_active": true, "kinetic_energy": "S 97%"}, {"frequency_cm-1": 245, "symmetry": "B3g", "relative_intensity": null, "raman_active": true, "kinetic_energy": "S 99%"}, {"frequency_cm-1": 258, "symmetry": "B1g", "relative_intensity": null, "raman_active": true, "kinetic_energy": "S 100%"}, {"frequency_cm-1": 264, "symmetry": "Ag", "relative_intensity": null, "raman_active": true, "kinetic_energy": "S 100%"}, {"frequency_cm-1": 285, "symmetry": "B2u (∥ b)", "relative_intensity": 35, "raman_active": false, "kinetic_energy": "Co 44%, Mg 39%"}, {"frequency_cm-1": 285, "symmetry": "B1u (∥ c)", "relative_intensity": 5, "raman_active": false, "kinetic_energy": "Co 63%, S 26%", "motion": "stretches Co–S"}, {"frequency_cm-1": 299, "symmetry": "Au", "relative_intensity": null, "raman_active": false, "kinetic_energy": "S 61%, Co 38%", "motion": "stretches Co–S"}, {"frequency_cm-1": 299, "symmetry": "B1u (∥ c)", "relative_intensity": 5, "raman_active": false, "kinetic_energy": "Co 44%, Cr 37%, S 17%"}, {"frequency_cm-1": 300, "symmetry": "B3u (∥ a)", "relative_intensity": 1, "raman_active": false, "kinetic_energy": "Co 44%, Mg 28%", "motion": "stretches Co–S"}, {"frequency_cm-1": 301, "symmetry": "B2g", "relative_intensity": null, "raman_active": true, "kinetic_energy": "S 94%", "motion": "stretches Co–S"}, {"frequency_cm-1": 306, "symmetry": "B3g", "relative_intensity": null, "raman_active": true, "kinetic_energy": "S 92%"}, {"frequency_cm-1": 307, "symmetry": "Ag", "relative_intensity": null, "raman_active": true, "kinetic_energy": "S 93%"}, {"frequency_cm-1": 314, "symmetry": "B1u (∥ c)", "relative_intensity": 0, "raman_active": false, "kinetic_energy": "S 47%, Cr 22%, Mg 21%"}, {"frequency_cm-1": 315, "symmetry": "B2u (∥ b)", "relative_intensity": 1, "raman_active": false, "kinetic_energy": "S 54%, Cr 39%"}, {"frequency_cm-1": 317, "symmetry": "B3u (∥ a)", "relative_intensity": 9, "raman_active": false, "kinetic_energy": "S 38%, Cr 26%, Co 25%", "motion": "stretches Co–S"}, {"frequency_cm-1": 323, "symmetry": "B1u (∥ c)", "relative_intensity": 59, "raman_active": false, "kinetic_energy": "S 56%, Cr 31%", "motion": "stretches Co–S"}, {"frequency_cm-1": 323, "symmetry": "B3u (∥ a)", "relative_intensity": 39, "raman_active": false, "kinetic_energy": "S 49%, Co 40%", "motion": "stretches Co–S"}, {"frequency_cm-1": 324, "symmetry": "Au", "relative_intensity": null, "raman_active": false, "kinetic_energy": "S 61%, Cr 32%"}, {"frequency_cm-1": 331, "symmetry": "B2u (∥ b)", "relative_intensity": 100, "raman_active": false, "kinetic_energy": "S 51%, Cr 43%"}, {"frequency_cm-1": 371, "symmetry": "B1u (∥ c)", "relative_intensity": 35, "raman_active": false, "kinetic_energy": "S 78%, Cr 16%"}, {"frequency_cm-1": 384, "symmetry": "B2u (∥ b)", "relative_intensity": 43, "raman_active": false, "kinetic_energy": "S 64%, Mg 21%", "motion": "stretches Mg–S"}, {"frequency_cm-1": 384, "symmetry": "Ag", "relative_intensity": null, "raman_active": true, "kinetic_energy": "S 84%, Mg 16%", "motion": "stretches Mg–S"}, {"frequency_cm-1": 386, "symmetry": "B3g", "relative_intensity": null, "raman_active": true, "kinetic_energy": "S 63%, Mg 37%", "motion": "stretches Mg–S"}, {"frequency_cm-1": 402, "symmetry": "B1u (∥ c)", "relative_intensity": 35, "raman_active": false, "kinetic_energy": "S 67%, Mg 20%", "motion": "stretches Mg–S"}, {"frequency_cm-1": 402, "symmetry": "B3u (∥ a)", "relative_intensity": 59, "raman_active": false, "kinetic_energy": "S 62%, Mg 24%", "motion": "stretches Mg–S"}, {"frequency_cm-1": 405, "symmetry": "B2g", "relative_intensity": null, "raman_active": true, "kinetic_energy": "S 58%, Mg 42%", "motion": "stretches Mg–S"}, {"frequency_cm-1": 408, "symmetry": "Ag", "relative_intensity": null, "raman_active": true, "kinetic_energy": "S 76%, Mg 24%", "motion": "stretches Mg–S"}]}, "structure": {"cell": {"a": 7.029, "b": 7.069, "c": 9.991}, "sites": [["Mg", "4e", 0, 0.25, 0.6246], ["Co", "4c", 0.25, 0.25, 0.25], ["Cr", "4a", 0, 0, 0], ["S", "8h", 0, 0.0373, 0.2403], ["S", "8i", 0.2283, 0.25, 0.0202]], "relaxed_in": "r²SCAN", "starting_structure": "a calculated one from the Materials Project"}, "ground_state": {"method": "r²SCAN", "program": "dft", "energy_above_hull_meV_per_atom": 62, "magnetic_order": "antiferromagnetic"}, "notes_on_the_results": {"notes": ["The Born charges, as means over directions and each element's atoms, are 2.09 for Mg, 0.87 for Co, 2.30 for Cr and −1.31 for S. A line's dipole needn't follow from the mean Born charges, since their principal values run from 0.15 to 2.07 for Co, from 1.06 to 4.25 for Cr and from −1.61 to −0.89 for S.", "The remaining notes are on the crystal's structure and ground state.", "Without a U, the gap in r²SCAN of a compound with moments on an open d shell can be several times too narrow."]}, "run_times": {"this_property": ["r²SCAN finite-difference Γ-point phonons with their ground state (28 atoms, 72 k-points, spin-polarised): 24 min on 16 vCPUs (Intel Xeon).", "r²SCAN single point with Berry-phase polarisation, 16 runs (28 atoms, 144 k-points, spin-polarised): 1.7 to 4.6 min each on 16 vCPUs (Intel Xeon), summing to 47 min.", "HSE06 single point (28 atoms, 3×3×3 k-mesh, spin-polarised): 2.6 min on 16 vCPUs (Intel Xeon).", "HSE06 DFPT permittivity and Born charges with their ground state (28 atoms, 3×3×3 k-mesh, further k-points of its own for the field's response, spin-polarised): 30 min on 32 vCPUs (Intel Xeon).", "Together these used 35 vCPU-hours."]}}